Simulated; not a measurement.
{"formula": "LuVO4", "space_group": "I4_1/amd", "property": "an insulator's quasiparticle gap, as photoemission measures it", "method": {"name": "G₀W₀, starting from the crystal as relaxed in r²SCAN", "program": "dft", "settings": {"start": "PBE"}, "as_run": ["G₀W₀ from PBE, by the DFT code, on the structure that r²SCAN relaxed in the DFT code, with the screening's full dependence on frequency and without spin–orbit coupling or phonons. G₀W₀'s gap includes the effect of the self-energy's off-diagonal terms."], "by_quantity": ["band gap, least direct gap: G₀W₀ from PBE"], "in_general": "One step of many-body perturbation theory corrects a starting functional's band edges for screened exchange and correlation. Excitons, phonons and spin–orbit coupling, which usually lower absorption edges, are left out. Started from r²SCAN it averaged 0.1 eV above 24 simple solids' measured gaps, and started from HSE06 0.3, scattering by 0.2. Those tests extrapolated the basis, where this calculation takes the DFT code's correction for it, and their errors needn't hold where compact d or f levels form a band edge. None of these tests had the self-energy's off-diagonal terms. The DFT code calculates the quasiparticle levels. Our own scripts extrapolate them in k-points, apply the DFT code's correction for the incomplete basis and the effect of its off-diagonal terms, interpolate the corrections onto the crystal's denser bands, and for heavy atoms may estimate spin–orbit coupling from its effect in r²SCAN.", "caveats": ["One step of GW depends on its start. From PBE it usually leaves gaps too narrow, most with shallow filled d levels, or where it more than doubles PBE's gap."]}, "caution": "Some of these results are doubtful; see the notes after them.", "values": {"band_gap_by_G₀W₀_from_PBE_in_eV": 4.9, "least_direct_gap_by_G₀W₀_from_PBE_in_eV": 4.9, "excess_of_the_least_direct_gap_over_the_band_gap_by_G₀W₀_from_PBE_in_eV": 0}, "structure": {"origin_choice": 2, "cell": {"a": 7.016, "c": 6.215}, "sites": [["Lu", "4a", 0, 0.75, 0.125], ["V", "4b", 0, 0.25, 0.375], ["O", "16h", 0, 0.0631, 0.1996]], "relaxed_in": "r²SCAN", "starting_structure": "a measured one from the Crystallography Open Database"}, "notes_on_the_results": {"notes": ["G₀W₀ from PBE, by the DFT code, on the structure that r²SCAN relaxed in the DFT code, with the screening's full dependence on frequency and without spin–orbit coupling or phonons. G₀W₀'s gap includes the effect of the self-energy's off-diagonal terms.", "Band gap by G₀W₀: 4.90 eV, direct, at Γ. Other k-points, in another valley or along a flat band, lie so near an edge in energy that whether the gap is direct is too close to tell. Taken at face value, the valence band is 0.02 eV lower at a point near k = (0, 0, 0.25) than at Γ. Here k is in the reciprocal axes of the conventional cell.", "In PBE, G₀W₀'s two edge states lie 2.96 eV apart. With bare exact exchange in place of PBE's exchange and correlation they would lie 15.4 eV apart, so screening and the bands' mixing together take back 10.5 eV. The quasiparticles' weights Z are 0.74 at the top and 0.75 at the bottom.", "Convergence: 64 k-points, with the screening and the empty bands cut off at 100 eV, give an unconverged 5.15 eV between the two states that form the edges once the basis is corrected, but before the bands mix. Extrapolating the mesh, from 32 and 64 points, changes that by 0.00 eV. The DFT code's own correction for the incomplete basis, taken from two further runs on that finer mesh, one without it and one with it and with the program's own choice of bands and screening cutoff, changes it by −0.24 eV. The self-energy's off-diagonal terms, which let the bands mix, are from one more run on that mesh, and change the gap by 0.00 eV. The numerical error is about ±0.25 eV, mostly from the basis. That error's share from the basis isn't measured for this crystal, but is taken as 40% of the correction, and at least 0.25 eV. That of the mixing isn't estimated, and is left out.", "Where PBE mixes Lu's filled 4f levels into the valence top, the off-diagonal terms can undo part of that and raise the top, though no second code has checked by how much. The weights Z, the gaps between the same states and any remark on the bands' order are for the states before they mix. The compact d and f levels of Lu and V converge very slowly with the basis in GW, so where they form a band edge, the gap rests on the DFT code's correction for that basis, and may be off by a few tenths of an eV. But its accuracy isn't established for Lu and V, where the error may be larger. Lu's filled 4f level can mix into an oxide's valence top. Spin–orbit coupling changes r²SCAN's gap by under 0.02 eV.", "The self-energy's off-diagonal terms, which G₀W₀ usually leaves out, are included here. They change its band gap by 0.00 eV, and that figure may be off by an amount that isn't measured for this crystal."], "on_the_method": {"caveats": ["Where PBE mixes Lu's filled 4f levels into the valence top, the off-diagonal terms can undo part of that and raise the top, though no second code has checked by how much. The weights Z, the gaps between the same states and any remark on the bands' order are for the states before they mix. The compact d and f levels of Lu and V converge very slowly with the basis in GW, so where they form a band edge, the gap rests on the DFT code's correction for that basis, and may be off by a few tenths of an eV. But its accuracy isn't established for Lu and V, where the error may be larger.", "The self-energy's off-diagonal terms, which G₀W₀ usually leaves out, are included here. They change its band gap by 0.00 eV, and that figure may be off by an amount that isn't measured for this crystal.", "The numerical error is about ±0.25 eV, mostly from the basis. That error's share from the basis isn't measured for this crystal, but is taken as 40% of the correction, and at least 0.25 eV. That of the mixing isn't estimated, and is left out."], "uncertainty_of_the_calculation": {"band gap": "0.25 eV"}}}, "run_times": {"this_calculation": ["G₀W₀@PBE quasiparticle energies with their ground state (12 atoms, 32 k-points, 409 bands, 100 eV screening cutoff): 5.7 min on 4 vCPUs (AMD EPYC).", "G₀W₀@PBE quasiparticle energies with their ground state (12 atoms, 4×4×4 k-mesh, 409 bands, 100 eV screening cutoff): 6.4 min on 16 vCPUs (Intel Xeon).", "G₀W₀@PBE quasiparticle energies without the basis correction, with their ground state (12 atoms, 4×4×4 k-mesh, 409 bands, 100 eV screening cutoff): 5.4 min on 4 vCPUs (Intel Xeon).", "G₀W₀@PBE quasiparticle energies with the basis correction, with their ground state (12 atoms, 4×4×4 k-mesh, 315 bands, 100 eV screening cutoff): 5.6 min on 4 vCPUs (Intel Xeon).", "G₀W₀@PBE quasiparticle energies with the basis correction and off-diagonal terms, with their ground state (12 atoms, 4×4×4 k-mesh, 315 bands, 100 eV screening cutoff): 1.9 min on 4 vCPUs (Intel Xeon).", "r²SCAN single point with band energies (12 atoms, 4×4×4 k-mesh, bands at 10 k-points): 5 s on 4 vCPUs (Intel Xeon 6975P-C).", "r²SCAN+SOC single point with band energies (12 atoms, 4×4×4 k-mesh, with a search for the band edges over many further k-points): 3 s on one H100 GPU.", "Together these used 3.0 vCPU-hours and 3 s of an H100."]}}